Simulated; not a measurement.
{"formula": "CeOs2", "space_group": "P6_3/mmc", "property": "Mössbauer parameters", "of": {"nucleus": "189Os"}, "method": {"name": "r²SCAN", "program": "dft", "known_error": "These runs use's own PAW data, which differ from the ground state's."}, "notes": ["The parameters are for atoms at rest. Velocities are for the γ ray of 36.2 keV. The coupling is eQVzz, for the ground level's tabulated quadrupole moment Q of +860 mb (Stone, IAEA, INDC(NDS)-0833, 2021). A site's number counts its element's sites in the structure's order.", "The isomer shift is against a source of ¹⁸⁹Ir, from the density at the nucleus by a straight line that is fitted to the measured shifts of 5 sites. So few sites, none of them in an alloy, make the known error itself unsure, and three of them are complex ions, which we calculated in salts of our own choice. We haven't compared this nucleus's calculated couplings with measured ones.", "Spin–orbit coupling is left out, which can move the gradients at and beside Ce and Os. In our tests it moved some heavy elements' by next to nothing, and Bi's in Bi₂Se₃ by over half.", "The remaining notes are on the crystal's structure and ground state.", "r²SCAN leaves the 4f electron of trivalent Ce at the Fermi level, which can make an insulator a metal. A partly filled 4f shell has several states in r²SCAN, and a calculation can end in one that is up to 0.1 eV per atom above the lowest."], "values": {"sites": {"Os1": {"isomer_shift_mm_per_s": -1.26, "quadrupole_coupling_mm_per_s": -16.96, "Vzz_1e21_V_per_m2": -23.8, "asymmetry": 0, "Vzz_axis": "along c"}, "Os2": {"isomer_shift_mm_per_s": -1.62, "quadrupole_coupling_mm_per_s": -16.14, "Vzz_1e21_V_per_m2": -22.7, "asymmetry": 0.02, "Vzz_axis": "at right angles to c"}}, "mean_isomer_shift_mm_per_s": -1.53}, "structure": {"cell": {"a": 5.301, "c": 8.985}, "sites": [["Ce", "4f", "1/3", "2/3", 0.0704], ["Os", "2a", 0, 0, 0], ["Os", "6h", 0.8297, 0.6594, 0.25]], "relaxed_in": "r²SCAN", "starting_structure": "a calculated one from the Materials Project"}, "ground_state": {"method": "r²SCAN", "program": "dft", "energy_above_hull_meV_per_atom": 0, "magnetic_order": "none"}, "notes_on_the_results": {"notes": ["By Löwdin's projections in the DFT code, Os1's d orbitals hold 6.93 electrons, and dxy + dx²−y² − (dxz + dyz)/2 − dz² is +0.22, with z along the axis of Vzz; Os2's d orbitals hold 6.90 electrons, and dxy + dx²−y² − (dxz + dyz)/2 − dz² is +0.23, with z along the axis of Vzz. These counts move charge from anions to cations, so they compare only between sites with like neighbours, and to about 0.03 electron. A positive imbalance makes Vzz more positive, but uneven p orbitals, which aren't counted, often outweigh it."]}, "run_times": {"this_property": ["r²SCAN single point with electric field gradients (12 atoms, 1,008 k-points): 40 s on 4 vCPUs (Intel Xeon).", "r²SCAN single point with electric field gradients on a coarser k-mesh as a check (12 atoms, 600 k-points): 58 s on 4 vCPUs (Intel Xeon).", "r²SCAN single point (12 atoms, 600 k-points): 80 s on 4 vCPUs (AMD EPYC).", "Together these used 12 vCPU-minutes."]}}